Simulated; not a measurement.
{"formula": "Sc2Zr4N3S3", "space_group": "C2/c", "property": "band gap", "method": {"name": "HSE06, without phonons or spin–orbit coupling", "program": "dft", "known_error": "In our tests HSE06 closed several narrow gaps, of up to 0.3 eV, and an optical one of 0.75 eV. A zero can also be false where the real crystal has a lower symmetry."}, "notes": ["The calculation keeps the crystal's symmetry, so it could miss a gap that needs orbitals or charges to order, or atoms to pair."], "values": {"band_gap_eV": 0.0}, "structure": {"cell": {"a": 10.133, "b": 5.866, "c": 12.369, "beta": 105.79}, "sites": [["Sc", "8f", 0.0489, 0.0824, 0.8998], ["Zr", "8f", 0.1153, 0.4172, 0.0976], ["Zr", "8f", 0.2175, 0.4164, 0.4025], ["N", "4c", 0.25, 0.25, 0], ["N", "8f", 0.0807, 0.2408, 0.5002], ["S", "4e", 0, 0.5853, 0.25], ["S", "8f", 0.1658, 0.0831, 0.2499]], "relaxed_in": "r²SCAN", "starting_structure": "a calculated one from the Open Quantum Materials Database"}, "ground_state": {"method": "r²SCAN", "program": "dft", "energy_above_hull_meV_per_atom": 57, "band_gap_eV": 0.0, "magnetic_order": "none"}, "run_times": {"this_property": ["HSE06 single point with band energies (24 atoms, 50 k-points, bands at 10 k-points): 49 s on 16 vCPUs (AMD EPYC)."]}}